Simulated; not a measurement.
{"formula": "BaCuF4", "space_group": "I4/mcm", "property": "a calculation that gave no result", "of": {"calculation": "magnetocrystalline anisotropy", "settings": {"functional": "r2SCAN", "self-consistent": false}}, "method": {"name": "magnetocrystalline anisotropy, for the crystal as relaxed in r²SCAN+U (U = 3 eV on Cu)", "program": "dft"}, "notes": ["The remaining notes are on the crystal's structure and ground state.", "In our tests on five chlorides and bromides, the gap in r²SCAN with a U was up to 1.5 eV too narrow. We have tested no fluoride, whose gap may be several eV too narrow.", "r²SCAN+U can choose the wrong magnetic order, or give one to a crystal that really has none."], "caution": "The crystal's structure or ground state is in some doubt; see the notes after the results.", "structure": {"cell": {"a": 5.977, "c": 10.983}, "sites": [["Ba", "4a", 0, 0, 0.25], ["Cu", "4d", 0, 0.5, 0], ["F", "16l", 0.1604, 0.6604, 0.1199]], "relaxed_in": "r²SCAN+U (U = 3 eV on Cu)", "starting_structure": "a calculated one from the Alexandria database"}, "ground_state": {"method": "r²SCAN+U", "program": "dft", "energy_above_hull_meV_per_atom": 28, "magnetic_order": "antiferromagnetic", "kind_of_order_is_decided_in_this_method": false}, "notes_on_the_results": {"notes": ["The anisotropy is not settled, since the spins' response to spin–orbit coupling could not be solved in second variation. Self-consistent runs, which don't need that response, weren't made.", "The remaining notes are on the crystal's structure and ground state.", "The crystal lies 28 meV per atom above another structure of this formula, a measured one (COD 1534092) in space group Cmc2_1.", "The magnetic order is undecided, since the lowest states are too close to rank with confidence.", "The gap depends on the order: in r²SCAN+U and on the same k-points, another state, with a net moment of 1.0 μB per formula unit, has a gap that is 0.13 eV narrower."]}, "run_times": {"this_calculation": ["r²SCAN single point with force-theorem magnetic anisotropy, stopped by an error (24 atoms, 32 k-points, spin-polarised): 37 s on 16 vCPUs (AMD EPYC).", "r²SCAN single point (24 atoms, 32 k-points, spin-polarised): 47 s on 4 vCPUs (AMD EPYC).", "pymatgen, Ewald sums of magnetic dipoles: 1 s on 4 vCPUs (AMD EPYC).", "Together these used 13 vCPU-minutes."]}}